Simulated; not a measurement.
{"material": "amorphous Ti₀.₇Ta₀.₃O₁.₅₆N₀.₃₉ on GaN", "family": "amorphous insulators on GaN and silicon carbide", "design": {"channel": "GaN", "host": "Ti", "guest": "Ta", "share": 0.3, "nitrogen": 0.2}, "what": "one cell of amorphous Ti₀.₇Ta₀.₃O₁.₅₆N₀.₃₉", "formula": "Ta11Ti26N15O57", "method": "Quenched from the melt with the learned potential PET-MAD, which also gave the vibrations, and relaxed with its cell in r²SCAN (our DFT code). The gap with vibrations is from one snapshot, so its difference from the gap at rest is noisy. A gap is at Γ. It passes over one filled level for every 20 anions, and up to as many empty ones that are spread over fewer than ten atoms. The number of empty levels that are passed over is 0 in r²SCAN, 0 in HSE06, and in dielectric-dependent PBE0 0 at rest and 3 in the snapshot. So those four gaps may not all end on the same level. With no empty level passed over in each, and the same filled ones, the gaps would be 2.62, 3.54, 3.82 and 3.61 eV. Our DFT code is version 0.2.0, and VASP is version 6.6.1, in our patched build r10. PET-MAD gives forces in two ways, as the gradient of its energy and by a quicker direct prediction, which needn't agree with it. This cell was quenched with the gradient, and the glasses in the method's own check against measurements with the direct forces. The optical permittivity is from r²SCAN in VASP.", "check_against_measurements": {"summary": "Barriers for holes were compared with 18 photoemission values from three groups, mostly of simple oxides on GaN. A change of insulator within one group's values was 0.63 eV off, against 1.03 eV for predicting no change, but among the metal oxides alone it was hardly better than predicting no change. Barriers for electrons failed the same check (1.6 eV off, no better than no change), and oxynitrides, the interface's own dipole and the other properties are unchecked.", "properties": {"barrier for holes": {"bar": "missed, with an error in a change of 0.63 eV, where 0.5 was allowed and predicting no change gives 1.03", "least_change_taken_as_resolved": "0.65 eV"}}, "failed": {"barrier for electrons": "an error in a change of 1.63 eV, against a bar of 0.50 and 1.60 for predicting no change"}}, "known_limit": "Against 12 measured cases on GaN and SiC, ten of this method's conduction edges were within about 0.8 eV, as often high as low. MgO's was about 3 eV too low, and that of an oxide of Al and Ti 1.5 eV too high. So a change in the barrier for electrons between insulators was no better than predicting none.", "caveats": ["By our own rule, a cell is partly crystallised if its cations' strongest Bragg peak is over half a perfect crystal's. Glassy ones have 0.15 to 0.4 of it, and some lie between.", "The hybrid's gaps of these glasses can miss those of real films by about 2 eV either way. Silica's is 9.9 eV against a measured 8.9 (Afanas'ev and Stesmans, 2000), and MgO's barriers on GaN are 2.3 eV for holes and 0.1 for electrons, against a measured 1.2 and 2.8 (Supardan and colleagues, 2019)."], "quench_ps": 13.8, "partly_crystallised": false, "density_g_cm3": 4.941, "optical_permittivity_zz": 5.179, "gap_ev": {"r2scan": 2.623, "hse06": 3.538, "dielectric_dependent_pbe0": 3.825, "dielectric_dependent_pbe0_with_vibrations": 3.907}, "cations": {"Ta": {"anions_around": 5.909, "median_bond_angstrom": 2.011}, "Ti": {"anions_around": 5.154, "median_bond_angstrom": 1.927}}, "largest_force_left_ev_angstrom": 0.067, "structure_from_learned_potential": {"lattice_angstrom": [[11.409, 0.0, 0.0], [0.0, 11.409, 0.0], [0.0, 0.0, 11.409]], "sites_fractional": [["Ta", 0.4229, 0.7048, 0.544], ["O", 0.5773, 0.6373, 0.6231], ["O", 0.0225, 0.5181, 0.5638], ["Ti", 0.3446, 0.5983, 0.0506], ["Ti", 0.2101, 0.3261, 0.0356], ["O", 0.2654, 0.0652, 0.0034], ["N", 0.4234, 0.8388, 0.4334], ["Ti", 0.1206, 0.7663, 0.2341], ["O", 0.1825, 0.0103, 0.5398], ["O", 0.7913, 0.7021, 0.0697], ["O", 0.3681, 0.3225, 0.5047], ["O", 0.7956, 0.4185, 0.6447], ["N", 0.4778, 0.048, 0.8804], ["Ti", 0.8738, 0.5686, 0.1803], ["N", 0.9609, 0.484, 0.3013], ["Ti", 0.2538, 0.568, 0.3487], ["O", 0.9614, 0.2323, 0.3842], ["Ti", 0.4997, 0.2818, 0.4278], ["O", 0.5086, 0.2949, 0.9449], ["O", 0.36, 0.4582, 0.7052], ["N", 0.2691, 0.8093, 0.5958], ["O", 0.9937, 0.4118, 0.8055], ["N", 0.9964, 0.8066, 0.5871], ["Ti", 0.709, 0.3404, 0.7548], ["Ti", 0.8036, 0.8229, 0.2022], ["O", 0.83, 0.6407, 0.48], ["Ta", 0.9515, 0.7853, 0.7441], ["O", 0.3012, 0.7261, 0.9634], ["N", 0.7394, 0.8688, 0.3742], ["O", 0.6683, 0.9784, 0.7918], ["N", 0.2836, 0.9198, 0.8379], ["O", 0.362, 0.0618, 0.4195], ["Ti", 0.5855, 0.815, 0.3401], ["Ti", 0.7444, 0.6642, 0.6133], ["Ti", 0.2733, 0.4233, 0.5762], ["Ta", 0.0676, 0.2426, 0.7576], ["Ta", 0.9109, 0.3382, 0.969], ["O", 0.0056, 0.1666, 0.6184], ["O", 0.3414, 0.2642, 0.1127], ["O", 0.5998, 0.1175, 0.0886], ["O", 0.4124, 0.5278, 0.914], ["Ta", 0.8541, 0.8992, 0.4963], ["O", 0.7679, 0.0766, 0.9552], ["O", 0.7229, 0.5539, 0.2322], ["Ti", 0.6328, 0.7066, 0.0361], ["Ta", 0.0512, 0.114, 0.4696], ["O", 0.9063, 0.2071, 0.8203], ["O", 0.8648, 0.2407, 0.0877], ["O", 0.3843, 0.5133, 0.2675], ["Ta", 0.272, 0.8992, 0.0216], ["Ta", 0.5587, 0.5187, 0.2669], ["O", 0.6199, 0.6354, 0.8808], ["Ti", 0.3527, 0.963, 0.5447], ["O", 0.5882, 0.8448, 0.9831], ["N", 0.1149, 0.6878, 0.3973], ["Ti", 0.5077, 0.2581, 0.0957], ["O", 0.281, 0.2823, 0.8917], ["O", 0.0987, 0.7446, 0.8015], ["O", 0.2273, 0.6574, 0.194], ["O", 0.1614, 0.1167, 0.7835], ["Ti", 0.5413, 0.0841, 0.7291], ["Ti", 0.7663, 0.1147, 0.1387], ["O", 0.0713, 0.2783, 0.9535], ["O", 0.633, 0.7848, 0.1938], ["N", 0.7953, 0.045, 0.5288], ["O", 0.7655, 0.8163, 0.6285], ["O", 0.9478, 0.7195, 0.2319], ["Ti", 0.9788, 0.5907, 0.4278], ["Ti", 0.2834, 0.2023, 0.2689], ["N", 0.413, 0.1931, 0.728], ["O", 0.174, 0.2079, 0.3971], ["O", 0.1316, 0.8565, 0.0936], ["O", 0.6844, 0.1856, 0.734], ["O", 0.1411, 0.2937, 0.1931], ["Ti", 0.4132, 0.3275, 0.8113], ["O", 0.5696, 0.3896, 0.1597], ["Ta", 0.5054, 0.5734, 0.7869], ["Ta", 0.6732, 0.0624, 0.4039], ["O", 0.1773, 0.4381, 0.3995], ["Ti", 0.9285, 0.4957, 0.6901], ["N", 0.8588, 0.6384, 0.7381], ["Ti", 0.3716, 0.9511, 0.2983], ["O", 0.1606, 0.3378, 0.6543], ["O", 0.5791, 0.1651, 0.5014], ["N", 0.0008, 0.9589, 0.4161], ["O", 0.5776, 0.4182, 0.3971], ["Ti", 0.6104, 0.9991, 0.952], ["O", 0.9074, 0.9353, 0.7983], ["O", 0.5426, 0.9769, 0.3094], ["Ti", 0.313, 0.0937, 0.852], ["O", 0.5447, 0.6587, 0.3874], ["O", 0.7647, 0.3788, 0.8958], ["O", 0.3828, 0.8832, 0.1418], ["N", 0.326, 0.5812, 0.4983], ["O", 0.4809, 0.9678, 0.6341], ["O", 0.5681, 0.4183, 0.7494], ["N", 0.7336, 0.1576, 0.2924], ["Ta", 0.1297, 0.8454, 0.4869], ["O", 0.4498, 0.2288, 0.2882], ["O", 0.4033, 0.6976, 0.7285], ["Ti", 0.0582, 0.3416, 0.3233], ["O", 0.2109, 0.8719, 0.3264], ["O", 0.2684, 0.0624, 0.2211], ["N", 0.8258, 0.9631, 0.1521], ["Ti", 0.2594, 0.7809, 0.7751], ["O", 0.2324, 0.4794, 0.0435], ["O", 0.5041, 0.6195, 0.108], ["Ti", 0.8069, 0.0657, 0.8066], ["O", 0.9233, 0.4794, 0.0551]]}, "structure_after_r2scan": {"lattice_angstrom": [[11.363, 0.054, 0.117], [0.054, 11.417, -0.121], [0.117, -0.121, 11.29]], "sites_fractional": [["Ta", 0.4239, 0.7029, 0.5426], ["O", 0.5785, 0.6377, 0.6223], ["O", 0.0206, 0.5141, 0.5627], ["Ti", 0.3449, 0.6002, 0.0525], ["Ti", 0.2071, 0.3288, 0.0356], ["O", 0.2587, 0.0674, 0.006], ["N", 0.422, 0.837, 0.4329], ["Ti", 0.1212, 0.7686, 0.2366], ["O", 0.1767, 0.011, 0.5398], ["O", 0.796, 0.7073, 0.0652], ["O", 0.3771, 0.3179, 0.4927], ["O", 0.801, 0.4118, 0.6482], ["N", 0.4757, 0.0457, 0.8815], ["Ti", 0.8767, 0.5706, 0.1799], ["N", 0.9616, 0.4855, 0.3026], ["Ti", 0.2513, 0.5668, 0.347], ["O", 0.9542, 0.2263, 0.3765], ["Ti", 0.5129, 0.2747, 0.4178], ["O", 0.5061, 0.2893, 0.9362], ["O", 0.3651, 0.4538, 0.6983], ["N", 0.2708, 0.8115, 0.5989], ["O", 0.9961, 0.4141, 0.8076], ["N", 0.9964, 0.8099, 0.5919], ["Ti", 0.7119, 0.3367, 0.7584], ["Ti", 0.8045, 0.8259, 0.2014], ["O", 0.8277, 0.6475, 0.4798], ["Ta", 0.9507, 0.7875, 0.7504], ["O", 0.302, 0.7284, 0.9689], ["N", 0.7403, 0.8676, 0.378], ["O", 0.6712, 0.9787, 0.7936], ["N", 0.2829, 0.9185, 0.8407], ["O", 0.3634, 0.0611, 0.4262], ["Ti", 0.5864, 0.8139, 0.3433], ["Ti", 0.744, 0.6729, 0.6172], ["Ti", 0.2784, 0.4189, 0.5677], ["Ta", 0.0731, 0.245, 0.758], ["Ta", 0.908, 0.3373, 0.9712], ["O", 0.0048, 0.1742, 0.6181], ["O", 0.3383, 0.2673, 0.1119], ["O", 0.5948, 0.117, 0.0898], ["O", 0.4111, 0.5255, 0.9134], ["Ta", 0.8586, 0.8989, 0.4962], ["O", 0.7649, 0.0834, 0.959], ["O", 0.7232, 0.5555, 0.2255], ["Ti", 0.6364, 0.7055, 0.0335], ["Ta", 0.0406, 0.1123, 0.4663], ["O", 0.9057, 0.2112, 0.8229], ["O", 0.8613, 0.2466, 0.0952], ["O", 0.3845, 0.5119, 0.2614], ["Ta", 0.2725, 0.9026, 0.0255], ["Ta", 0.5576, 0.5173, 0.2618], ["O", 0.6192, 0.6311, 0.8779], ["Ti", 0.351, 0.9667, 0.5526], ["O", 0.5916, 0.8432, 0.9818], ["N", 0.1152, 0.6875, 0.3989], ["Ti", 0.5042, 0.2576, 0.0906], ["O", 0.2781, 0.2824, 0.8874], ["O", 0.0962, 0.7423, 0.8066], ["O", 0.2291, 0.6587, 0.1937], ["O", 0.1622, 0.1142, 0.778], ["Ti", 0.5434, 0.0789, 0.7268], ["Ti", 0.7597, 0.122, 0.1432], ["O", 0.0694, 0.2761, 0.9537], ["O", 0.6364, 0.7838, 0.1952], ["N", 0.8121, 0.0523, 0.5183], ["O", 0.7655, 0.8252, 0.6325], ["O", 0.9475, 0.7217, 0.2323], ["Ti", 0.9781, 0.5924, 0.4314], ["Ti", 0.2815, 0.2061, 0.2708], ["N", 0.4098, 0.1839, 0.7228], ["O", 0.1662, 0.2077, 0.4009], ["O", 0.1313, 0.8613, 0.0993], ["O", 0.6864, 0.1821, 0.7335], ["O", 0.1359, 0.2929, 0.1933], ["Ti", 0.4125, 0.3228, 0.8034], ["O", 0.5705, 0.3883, 0.1507], ["Ta", 0.5045, 0.5691, 0.7837], ["Ta", 0.6766, 0.0608, 0.4033], ["O", 0.1802, 0.4345, 0.3977], ["Ti", 0.9277, 0.4957, 0.694], ["N", 0.8567, 0.6421, 0.7395], ["Ti", 0.3726, 0.9506, 0.3027], ["O", 0.1675, 0.3366, 0.6536], ["O", 0.5784, 0.1554, 0.5068], ["N", 0.0057, 0.9485, 0.4088], ["O", 0.5813, 0.4159, 0.3898], ["Ti", 0.6087, 0.9983, 0.9529], ["O", 0.9092, 0.9396, 0.8062], ["O", 0.5467, 0.9747, 0.3142], ["Ti", 0.3104, 0.0927, 0.8531], ["O", 0.5427, 0.657, 0.386], ["O", 0.7611, 0.3806, 0.9022], ["O", 0.3876, 0.89, 0.1412], ["N", 0.3269, 0.5795, 0.4959], ["O", 0.4862, 0.9592, 0.6336], ["O", 0.5703, 0.4136, 0.7454], ["N", 0.711, 0.1726, 0.2957], ["Ta", 0.1312, 0.8452, 0.4906], ["O", 0.45, 0.2233, 0.2815], ["O", 0.3981, 0.6914, 0.7287], ["Ti", 0.0531, 0.3404, 0.3255], ["O", 0.2182, 0.869, 0.3283], ["O", 0.2678, 0.0647, 0.227], ["N", 0.818, 0.9709, 0.1581], ["Ti", 0.2572, 0.7804, 0.7738], ["O", 0.2299, 0.4805, 0.0442], ["O", 0.5055, 0.6214, 0.1065], ["Ti", 0.8085, 0.0702, 0.8103], ["O", 0.9293, 0.4821, 0.0533]]}, "run_times": ["r²SCAN and HSE06 on the channel's crystal in our DFT code (4 atoms): 11 s on 16 vCPUs (Intel Xeon).", "melt and quench of the insulator on the channel with PET-MAD, 10 runs (286 atoms): 1,251 to 1,834 s each on 16 vCPUs (AMD EPYC).", "r²SCAN relaxation of the stack in our DFT code, 10 runs (376 atoms): 429 to 1,121 s each on 16 vCPUs (AMD EPYC).", "melt, quench and vibrations of the glass with PET-MAD, on its energy's gradient, 6 runs (109 atoms): 3,675 to 4,419 s each on 4 vCPUs (AMD EPYC).", "r²SCAN relaxation of the glass in our DFT code, 6 runs (109 atoms): 153 to 516 s each on 16 vCPUs (AMD EPYC, Intel Xeon).", "levels of the glass in our DFT code, once with HSE06 and twice with dielectric-dependent PBE0, 6 runs (109 atoms): 297 to 868 s each on 16 vCPUs (AMD EPYC, Intel Xeon)."]}